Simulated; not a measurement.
{"material": "amorphous Ge₃₆Sb₃₄Te₃₀", "nominal_atomic_percent": {"Ge": 36.0, "Sb": 34.0, "Te": 30.0}, "how_its_cells_were_made": "A learned potential (a NEP) cooled 6 melts of about 100 atoms (starting temperature 1200 K) at 0.7 K/ps, under 0.3 GPa, and another, PET-MAD, annealed them. VASP, in r²SCAN+rVV10 without spin, then relaxed each glass's atoms and volume at 0 K. The melts were cooled under a load, which was chosen to bring six trial glasses near their measured densities. So fast a quench leaves more disorder than a real glass has, and the composition may really crystallise or unmix.", "cell": "Number 5 of 6. One cell's values scatter about the glass's.", "atoms_in_the_cell": {"Ge": 36, "Sb": 34, "Te": 30}, "structure": {"method": "A learned potential's quench, last relaxed in r²SCAN+rVV10 by our DFT code.", "cubic_cell_side_angstrom": 14.633, "positions_angstrom": {"Ge": [[1.03, 4.64, 11.25], [4.52, 4.72, 14.24], [13.33, 6.06, 9.06], [11.95, 6.2, 7.04], [5.03, 7.56, 2.28], [7.29, 2.43, 12.9], [1.24, 0.36, 0.05], [12.21, 9.18, 14.4], [2.4, 9.18, 7.5], [1.1, 2.83, 0.05], [7.77, 8.89, 13.98], [2.7, 3.64, 12.96], [2.4, 14.0, 12.75], [12.36, 8.04, 3.51], [5.29, 4.0, 5.61], [13.33, 3.24, 14.51], [11.28, 12.22, 11.32], [6.29, 5.4, 2.11], [6.82, 8.95, 5.74], [3.92, 9.17, 13.78], [3.73, 1.42, 12.42], [9.9, 11.26, 4.78], [3.75, 2.28, 2.42], [13.3, 12.99, 5.99], [13.46, 12.34, 12.62], [4.69, 8.12, 4.66], [10.68, 13.45, 1.44], [0.55, 13.44, 11.23], [1.79, 1.31, 5.88], [8.19, 13.0, 5.12], [3.93, 2.03, 4.8], [10.19, 7.82, 6.61], [5.76, 3.04, 1.12], [9.02, 3.38, 8.18], [6.45, 3.51, 7.77], [12.15, 0.53, 5.45]], "Sb": [[3.72, 12.14, 14.14], [5.71, 1.87, 10.75], [2.92, 6.62, 8.23], [12.02, 12.36, 3.64], [4.74, 9.62, 8.78], [12.75, 2.36, 7.34], [7.84, 7.34, 7.69], [11.92, 3.62, 2.18], [5.72, 0.84, 7.9], [13.44, 13.85, 0.22], [9.57, 13.31, 13.13], [14.55, 9.99, 8.02], [6.32, 13.13, 10.4], [10.92, 9.69, 10.29], [2.98, 12.98, 7.88], [3.83, 11.78, 10.4], [12.21, 4.02, 10.45], [7.9, 1.54, 2.98], [5.8, 11.27, 6.63], [12.44, 1.22, 13.03], [2.79, 1.17, 8.4], [14.08, 8.39, 10.38], [9.93, 7.18, 4.06], [8.04, 9.37, 9.76], [10.73, 3.98, 6.16], [8.35, 9.46, 3.54], [8.02, 11.88, 8.32], [9.49, 0.73, 5.52], [14.57, 9.99, 13.26], [14.62, 3.17, 5.16], [6.71, 5.37, 12.73], [0.25, 12.82, 8.65], [13.43, 1.37, 3.23], [9.02, 0.65, 8.53]], "Te": [[7.97, 13.31, 2.37], [13.68, 10.23, 2.97], [5.8, 8.1, 12.14], [9.27, 1.15, 11.61], [9.55, 5.01, 10.23], [2.66, 9.71, 4.95], [9.81, 2.2, 0.93], [5.55, 0.07, 5.03], [3.09, 6.89, 0.61], [2.03, 7.25, 11.07], [13.83, 6.78, 5.3], [8.24, 6.23, 0.46], [0.02, 1.4, 11.18], [11.58, 13.93, 9.34], [7.28, 11.69, 12.63], [5.65, 9.84, 1.16], [7.5, 4.87, 4.42], [1.08, 13.6, 4.84], [1.43, 11.07, 0.83], [5.04, 4.47, 9.81], [12.55, 6.93, 1.12], [13.31, 5.31, 12.83], [0.78, 4.78, 8.01], [1.71, 3.92, 2.35], [10.27, 10.8, 0.61], [3.07, 14.34, 1.81], [10.57, 8.05, 12.57], [3.45, 5.88, 5.28], [5.68, 0.63, 14.15], [11.03, 10.25, 6.89]]}}, "density": {"method": "The volume that VASP's r²SCAN+rVV10 gave after the learned potential's quench.", "known_error": "It was about 4% under the measured density in 32 chalcogenide glasses and films.", "g_per_cm3": 5.61}, "thermal_conductivity": {"method": "Calculated by the harmonic theory of Allen and Feldman, in r²SCAN+rVV10 without spin, by our plane-wave PAW DFT code. That relaxed the cell's atoms again at its volume, to 0.003 eV/Å, and found its force constants by perturbation theory, at 300 eV and Γ. They were interpolated to 4×4×4 wavevectors. The long-ranged forces of the Born charges are left out in this cell, where the filled and empty levels at that k-point, which may be a defect's, lie within 0.5 eV, and the levels there are smeared by 0.05 eV. A mode's diffusivity sums its couplings to the others by the heat flux, and we gave that sum's delta function a Gaussian's standard deviation of 0.35 meV, which is four spacings of the lower half of the modes. The modes have Bose–Einstein statistics, and the structure is frozen at every temperature. Anharmonicity, the long free paths of sound waves, any electrons' heat and a film's interfaces are left out.", "known_error": "It usually reads low, and it failed its check on changes. For about 35 chalcogenide glasses and films at room temperature, it gave a median of about 0.75 of the measured value, and 0.6 to 1.15 for eight in ten. Most bulk selenides read about 0.7, as did Ge₂Sb₂Te₅, the best-measured film, while one laboratory's films and two Te-rich glasses mostly read high. It followed the changes among bulk Ge–Ga–Se glasses, but among like tellurides it did worse than assuming none. Other temperatures are unchecked, and many such glasses soften or crystallise below 600 K.", "at_300_k_w_per_m_k": 0.158, "along_x_y_and_z_at_300_k_w_per_m_k": [0.156, 0.156, 0.162], "by_temperature_w_per_m_k": {"100 K": 0.147, "150 K": 0.154, "200 K": 0.156, "250 K": 0.157, "300 K": 0.158, "400 K": 0.159, "500 K": 0.159, "600 K": 0.159}}, "run_times": ["r²SCAN+rVV10 relaxation, perturbation theory and Allen–Feldman sums in our DFT code (100 atoms): 978 s on 16 vCPUs (AMD EPYC)."]}